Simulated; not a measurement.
{"formula": "Y2MgZn", "space_group": "P4/mmm", "property": "optical response and colour of a metal", "method": {"name": "r²SCAN", "program": "dft", "known_error": "In our tests on 21 metals, its reflectance near 633 nm missed the measured one by 4 percentage points in the median, but by 19 to 28 in copper, TiN and AuAl₂, and in an earlier test by 38 in VN."}, "notes": ["The spectrum is that of independent particles, without local fields or spin–orbit coupling. The free electrons' damping isn't calculated, but taken as 0.1 eV. The transitions between bands are smeared by 0.1 eV, and their lifetimes, which would smooth peaks and dips, are left out.", "A reflectance is a flat surface's at normal incidence, and the colour is that of its mirror reflection in daylight. They and ε are means over polarisations. The film is free-standing and has that mean ε, and the sunlight is AM1.5G. The sphere is far smaller than the wavelength, and a value for a range is a mean over photon energy.", "These are the figures of the magnetic order that is given, and can change much with that order. The plasma energy and colour can be far off if the moments are false.", "The lowest plasmon is taken as the first energy at which ε₁ rises through zero with an ε₂ under 2, or under 5 if that zero is sharp. The strongest peak of energy loss can lie far higher. Over 8 eV ε₁ often grazes zero, so the plasmon can be many eV wide, and another zero could have counted. Its energy hasn't been tested against measurement."], "caution": "The crystal's structure or ground state is in some doubt; see the notes after the results.", "structure": {"cell": {"a": 3.616, "c": 7.698}, "sites": [["Y", "2g", 0, 0, 0.2761], ["Mg", "1c", 0.5, 0.5, 0], ["Zn", "1d", 0.5, 0.5, 0.5]], "relaxed_in": "r²SCAN", "starting_structure": "a calculated one from the Alexandria database"}, "values": {"unscreened_plasma_energy_of_free_electrons_eV": 3.08, "least_unscreened_plasma_energy_over_polarisations_eV": 2.82, "polarisation_of_plasmon_and_onset": "along c", "lowest_plasmon_eV": 12.28, "interband_onset_eV": null, "reflectance_percent": {"450 nm": 49, "550 nm": 56, "633 nm": 54, "650 nm": 54}, "permittivity_at_633_nm": {"ε1": -1.7, "ε2": 19}, "interband_ε2": {"0.5 eV": 53, "0.75 eV": 33, "1 eV": 30, "1.25 eV": 26, "1.5 eV": 20, "2 eV": 19, "3 eV": 10, "5 eV": 4.8}, "plasmonic_quality_−ε1/ε2_at_633_nm": 0.09, "colour_CIELAB": {"L*": 79, "a*": -2, "b*": 6, "C*": 6}, "sunlight_absorbed_by_an_opaque_piece_percent": 43, "daylight_through_a_10_nm_film_percent": 28, "width_of_hyperbolic_range_eV": 0.0, "absorption_of_a_small_sphere_in_water_um2_per_um3": {"400 to 700 nm": 20, "700 to 1350 nm": 6.2}, "mean_interband_ε2_from_800_to_2500_nm": 30}, "ground_state": {"method": "r²SCAN", "program": "dft", "energy_above_hull_meV_per_atom": 5, "magnetic_order": "ferromagnetic", "kind_of_order_is_decided_in_this_method": false}, "notes_on_the_results": {"notes": ["The free electrons' plasma energy is 3.08 eV (2.8 across c and 3.6 along c). The plasmon is given for light polarised along c, where the crystal conducts best. That polarisation's ε₁ first rises through zero at 1.38 eV, but with an ε₂ of 20 that is too damped to count as a plasmon. The lowest zero that is sharp, or has little loss, is the plasmon at 12.28 eV.", "Up to 8 eV, the mean ε₂ of the transitions between bands has a local peak of 6.1 at 6.1 eV. For light polarised along c, the ε₂ of the transitions between bands is already over 1 at 0.3 eV, the lowest energy that is looked at, so no onset is given. A clear window, in which it stays under 1 just above the plasmon, is looked for only where the plasmon lies under 5 eV.", "At 633 nm, depending on the polarisation, it reflects 55% across c and 52% along c, a contrast of 3 points.", "Between 0.5 and 5 eV, a small sphere of it in water absorbs with its most prominent peak at 4.73 eV, where its cross-section for each volume is 100 μm² per μm³ and ε is −2.1 + 4.0i for the polarisation that absorbs most. The sphere's plasmon needs ε₁ near −3.5 and a small ε₂.", "From 1.39 eV to 1.71 eV, ε₁ is negative for one polarisation and positive for another. But to count as hyperbolic it has to be larger in size than ε₂ in both, and no such range is 0.05 eV wide. Within that stretch it comes nearest at 1.59 eV, where ε is −2.2 + 19i across c and 2.3 + 20i along c.", "The remaining notes are on the crystal's structure and ground state.", "The magnetic order is undecided, since a rougher run with opposed spins, which are slight within the atomic spheres, ended near or below parallel spins and wasn't followed up. DFT often gives a metal weak moments that the real one lacks, so this one's may not be real."]}, "run_times": {"this_property": ["r²SCAN single point with independent-particle optics (4 atoms, 1,944 k-points, 62 bands, k·p interpolation between the k-points, spin-polarised): 1.9 min on 4 vCPUs (AMD EPYC)."]}}